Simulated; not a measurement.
{"property": "local vibrational modes of a defect", "host": "germanium", "formula": "Ge", "defect": "an interstitial F paired with an interstitial O", "symbol": "F_i–O_i", "charge": "+1", "space_group_of_the_host": "Fd-3m", "series": ["Local modes of an interstitial O paired with another defect, in germanium", "Local modes of F_i–O_i in germanium, by charge", "Local modes of F_i–O_i(+1) across hosts"], "method": "Every value is calculated by DFT, and not measured, in the plane-wave PAW program VASP 6.6.1, and is in the meta-GGA r²SCAN unless it's under another method's name. The cell has 64 sites, on the measured lattice (at 298 K, doi:10.1107/S0021889875010965), with a shifted 2×2×2 k-mesh, a cutoff of 500 eV and the PAW files F_GW_new, Ge_d and O_GW_new. Its charge has a uniform background, and its forces no correction for that. Each run began with a rough one in PBEsol, from neutral atoms, whose mismatch in charge can set off a BRMIX warning there. The form and spin that it starts from were the lowest at this charge in HSE06, in a search of many sites, shapes and spins in our DFT code, on an earlier build, in which this charge is stable for some Fermi levels. That leaves out states whose carrier spreads into the host's bands. Such a search misses a lower form in about 4% of cases. r²SCAN relaxed that start, and moved each light atom (O#2 and F#1) by ±0.02 Å along three axes. The other force constants began as the perfect supercell's in r²SCAN, with guessed springs for new bonds. Those that a local mode needs were then calculated, by further moves along it, until at least 95% of it lay along calculated moves. That analysis is by our own code. To compare methods, r²SCAN, the screened hybrid HSE06 and the GGAs PBEsol and RPBE were each set to relax the defect in a cell of 64 sites with one k-point, and to move it there along the highest of those modes, up to three (only the highest of a degenerate set), allowing for a small change in their shape. All keep that one lattice. Each method's own would change its values. There is no dispersion term, spin–orbit coupling, temperature or zero-point expansion of the lattice.", "lab_check": "For modes of heavier atoms, r²SCAN passed a check against 45 measured lines in semiconductors, with none in an oxide. It found no mode for one. Its harmonic values of the rest were 2.0% off on average and 9% at worst, and its changes between defects in one host were 8% off, with the right sign in 269 of the 270 that were over 3%. HSE06 was about 2% off, and PBEsol and RPBE 3 to 4% too low. Over both H and heavier atoms, 45 isotope shifts were 4.6% off. Most of the measured lines were read in abstracts, reviews and tables, and no mode in a gap of the host's bands was among them.", "known_error": "No larger cell was tried in this host. In silicon, a cell of this size with this k-mesh mostly gave wavenumbers up to 3% lower than one of 216 sites, and another structure for H beside Pt or Ag. Harder PAW files at 950 eV changed 115 defects' modes by 0.5% on average and 7% at most. Moving every atom changed three defects' by at most 0.2%. A mode near a band's edge can count as local in one cell and not in another, and one can be missed if it's weakly localised, above all in a gap, or if it lies mostly on a displaced neighbour. Under 1,000 cm⁻¹ HSE06's values, which come from its forces, are now and then rough. ", "definitions": "A local mode here lies outside the perfect crystal's phonon bands (over 1% above their top, or in a gap and 2.5% clear of them), and has at least 30% of its kinetic energy on the light atoms and their neighbours. The defect's other atoms may have modes of their own, which are given apart, and only where they were calculated and lie over 2% above the bands. The point group is that of the atoms within about 3 Å of the defect, to 0.05 Å. Modes that it makes degenerate are given as one, at their mean, since the cell's shape and its k-points can split them, and can lower the point group too. Wavenumbers are harmonic unless they're called anharmonic, and are for each element's commonest isotope. Whether a mode shows in infrared absorption or Raman scattering isn't calculated. A light atom's force constants and own wavenumbers are with every other atom held, along its three principal axes, and aren't lines of a spectrum. Its quartiles are those of the wavenumbers among which its kinetic energy along that axis is shared once all atoms move. Inside the host's bands these are rough, since they rest mostly on the perfect crystal's force constants, and are no sharp lines. A small v is a vacancy.", "notes": ["In the search this charge was not stable in r²SCAN, so it may not occur in equilibrium."], "structure_in_r²SCAN": {"shape": "One F lies between the sites, with 2 Ge at 1.88 to 1.99 Å. One O lies between the sites, with 2 Ge at 1.76 to 1.82 Å. Those two atoms are 2.51 Å apart. Of the host's other atoms, these have drawn apart: Ge–Ge from 2.45 to 3.43 Å.", "point_group": "Cs", "atoms_Å": {"F#1": "0.000 0.000 0.000", "O#2": "-1.491 -1.395 -1.460", "Ge#3": "-1.313 0.352 -1.293", "Ge#4": "-2.717 -1.937 -2.694", "Ge#5": "0.562 -1.820 0.581", "Ge#6": "1.871 -0.239 1.893"}, "largest_force_left_eV/Å": 0.005}, "electrons_in_r²SCAN": {"net_spin_μB": 0, "least_gap_within_one_spin_at_the_k_point_eV": 0.88, "energies_of_other_net_spins_above_it_unrelaxed_with_64_sites_and_one_k_point_eV": {"2 μB": 1.0}}, "top_of_the_host's_phonon_bands_in_r²SCAN": "297 cm⁻¹, from the force constants of a perfect cell of 216 sites.", "local_modes": [{"r²SCAN_wavenumber_cm⁻¹": 768, "degeneracy": 1, "lies": "159% above the host's phonon bands", "motion": "O#2 moves to and fro between Ge#3 and Ge#4, lengthening one distance as it shortens the other: an asymmetric stretch.", "shares_of_its_kinetic_energy": {"O#2": 0.89, "Ge#3": 0.07, "Ge#4": 0.03}, "moves_for_a_longest_of_1": {"F#1": "0.07 0.03 0.07", "O#2": "-0.39 -0.83 -0.39", "Ge#3": "0.01 0.13 0.01", "Ge#4": "0.05 0.03 0.05"}, "changes_of_bonds_with_those_moves": {"O#2–Ge#3": 1.03, "O#2–Ge#4": -0.86, "F#1–Ge#3": 0.1}, "direction_of_O#2's_move": "21° from a ⟨111⟩ direction", "isotopes_in_r²SCAN": [{"change": "¹⁸O in place of ¹⁶O at O#2", "wavenumber_cm⁻¹": 729, "shift_cm⁻¹": -39.0}], "by_method_with_64_sites_and_one_k_point_cm⁻¹": {"r²SCAN": 759, "HSE06": 782, "PBEsol": 703, "RPBE": 681}, "methods'_range_as_%_of_their_mean": 13.8}, {"r²SCAN_wavenumber_cm⁻¹": 543, "degeneracy": 1, "lies": "83% above the host's phonon bands", "shares_of_its_kinetic_energy": {"O#2": 0.66, "Ge#3": 0.14, "Ge#4": 0.11, "F#1": 0.09}, "moves_for_a_longest_of_1": {"F#1": "-0.24 -0.04 -0.24", "O#2": "0.59 -0.54 0.60", "Ge#3": "0.04 0.20 0.04", "Ge#4": "-0.13 -0.05 -0.13"}, "changes_of_bonds_with_those_moves": {"O#2–Ge#3": 0.63, "O#2–Ge#4": 0.83, "F#1–Ge#3": -0.34, "F#1–Ge#5": 0.11}, "direction_of_O#2's_move": "3° from a ⟨111⟩ direction", "isotopes_in_r²SCAN": [{"change": "¹⁸O in place of ¹⁶O at O#2", "wavenumber_cm⁻¹": 523, "shift_cm⁻¹": -19.4}], "by_method_with_64_sites_and_one_k_point_cm⁻¹": {"r²SCAN": 546, "HSE06": 550, "PBEsol": 527, "RPBE": 525}, "methods'_range_as_%_of_their_mean": 4.6}, {"r²SCAN_wavenumber_cm⁻¹": 488, "degeneracy": 1, "lies": "64% above the host's phonon bands", "motion": "It mainly stretches Ge#3–F#1.", "shares_of_its_kinetic_energy": {"F#1": 0.81, "Ge#3": 0.1, "O#2": 0.06, "Ge#4": 0.02}, "moves_for_a_longest_of_1": {"F#1": "0.69 -0.25 0.68", "O#2": "0.20 -0.06 0.21", "Ge#3": "-0.11 0.08 -0.11", "Ge#4": "-0.06 -0.02 -0.06"}, "changes_of_bonds_with_those_moves": {"O#2–Ge#4": 0.34, "F#1–Ge#3": 1.17, "F#1–Ge#5": -0.63}, "direction_of_F#1's_move": "14° from a ⟨110⟩ direction", "isotopes_in_r²SCAN": [{"change": "¹⁸O in place of ¹⁶O at O#2", "wavenumber_cm⁻¹": 486, "shift_cm⁻¹": -2.5}], "by_method_with_64_sites_and_one_k_point_cm⁻¹": {"r²SCAN": 478, "HSE06": 483, "PBEsol": 435, "RPBE": 423}, "methods'_range_as_%_of_their_mean": 13.3}, {"r²SCAN_wavenumber_cm⁻¹": 315, "degeneracy": 1, "lies": "6% above the host's phonon bands", "shares_of_its_kinetic_energy": {"F#1": 0.4, "Ge#5": 0.25, "Ge#6": 0.12, "Ge#3": 0.05}, "moves_for_a_longest_of_1": {"F#1": "0.13 0.99 0.10", "O#2": "0.04 -0.01 0.04", "Ge#3": "-0.13 0.03 -0.12", "Ge#4": "-0.06 0.01 -0.07", "Ge#5": "-0.05 -0.40 -0.04", "Ge#6": "0.20 -0.01 0.20"}, "changes_of_bonds_with_those_moves": {"O#2–Ge#4": 0.13, "F#1–Ge#3": 0.15, "F#1–Ge#5": 1.17}, "direction_of_F#1's_move": "9° from a ⟨100⟩ direction"}], "light_atoms_in_r²SCAN": [{"atom": "O#2", "neighbours_Å": {"Ge#3": 1.764, "Ge#4": 1.822}, "angle_between_them_°": 115, "principal_axes": [{"axis": "-0.41 -0.82 -0.40", "force_constant_eV/Å²": 31.2, "own_wavenumber_cm⁻¹": 728, "quartiles_cm⁻¹": [770, 770, 770]}, {"axis": "0.57 -0.57 0.58", "force_constant_eV/Å²": 12.6, "own_wavenumber_cm⁻¹": 462, "quartiles_cm⁻¹": [210, 540, 540]}, {"axis": "0.71 0.00 -0.70", "force_constant_eV/Å²": 1.6, "own_wavenumber_cm⁻¹": 165, "quartiles_cm⁻¹": [140, 150, 180]}]}, {"atom": "F#1", "neighbours_Å": {"Ge#3": 1.876, "Ge#5": 1.991}, "angle_between_them_°": 125, "principal_axes": [{"axis": "-0.70 0.20 -0.69", "force_constant_eV/Å²": 15.7, "own_wavenumber_cm⁻¹": 474, "quartiles_cm⁻¹": [490, 490, 490]}, {"axis": "0.15 0.98 0.13", "force_constant_eV/Å²": 5.48, "own_wavenumber_cm⁻¹": 280, "quartiles_cm⁻¹": [270, 290, 320]}, {"axis": "0.70 -0.01 -0.71", "force_constant_eV/Å²": 1.18, "own_wavenumber_cm⁻¹": 130, "quartiles_cm⁻¹": [110, 130, 130]}]}], "bonds_by_method_with_64_sites_and_one_k_point_Å": {"mean from O#2 to Ge#3 and Ge#4": {"r²SCAN": 1.795, "HSE06": 1.782, "PBEsol": 1.808, "RPBE": 1.823}, "F#1–Ge#3": {"r²SCAN": 1.883, "HSE06": 1.876, "PBEsol": 1.91, "RPBE": 1.938}}, "host_crystal": {"primitive_cell_Å": ["0.0000 2.8289 -2.8289", "-2.8285 -2.8288 0.0000", "0.0000 2.8289 2.8289"], "supercell_matrices": {"64 sites": [[2, 4, 2], [2, 0, 2], [2, 0, -2]]}}, "run_times": ["r²SCAN relaxation, force constants and local modes, in VASP, in the small cell, on a 2×2×2 k-mesh (66 atoms): 9,715 s on 32 vCPUs (Intel Xeon).", "r²SCAN relaxation and displacements, in VASP, in the small cell (66 atoms): 1,937 s on 16 vCPUs (AMD EPYC).", "HSE06 relaxation and displacements, in VASP, in the small cell (66 atoms): 4,018 s on 32 vCPUs (AMD EPYC).", "PBEsol relaxation and displacements, in VASP, in the small cell (66 atoms): 1,020 s on 16 vCPUs (AMD EPYC).", "RPBE relaxation and displacements, in VASP, in the small cell (66 atoms): 1,686 s on 16 vCPUs (AMD EPYC).", "r²SCAN single point at another spin, in VASP, in the small cell (66 atoms): 227 s on 32 vCPUs (Intel Xeon)."]}